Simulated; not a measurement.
{"formula": "CuTeF6", "space_group": "P-1", "property": "altermagnetism and spin splitting", "method": {"name": "r²SCAN+U (U = 3 eV on Cu)", "program": "dft", "known_error": "Its classing of a given order agreed with a second analysis for all 137 antiferromagnets in our tests, so it is as sure as the calculated order and structure."}, "notes": ["These values belong to the calculated collinear order, which may well not be the real one, and another order would have others.", "The values leave out spin–orbit coupling.", "The remaining notes are on the crystal's structure and ground state.", "In our tests on five chlorides and bromides, the gap in r²SCAN with a U was up to 1.5 eV too narrow. We have tested no fluoride, whose gap may be several eV too narrow.", "r²SCAN+U can choose the wrong magnetic order, or give one to a crystal that really has none.", "With a U, an order of the d orbitals can distort a crystal far more than it really does."], "structure": {"cell": {"a": 5.148, "b": 5.26, "c": 5.567, "alpha": 63.21, "beta": 64.65, "gamma": 60.94}, "sites": [["Cu", "1a", 0, 0, 0], ["Te", "1h", 0.5, 0.5, 0.5], ["F", "2i", 0.1182, 0.3804, 0.7508], ["F", "2i", 0.2352, 0.8931, 0.2405], ["F", "2i", 0.3893, 0.7528, 0.7479]], "relaxed_in": "r²SCAN+U (U = 3 eV on Cu)", "starting_structure": "a calculated one from the Open Quantum Materials Database"}, "values": {"is_altermagnet": false, "largest_spin_moment_within_a_sphere_μB": 0.8}, "ground_state": {"method": "r²SCAN+U", "program": "dft", "energy_above_hull_meV_per_atom": 119, "magnetic_order": "antiferromagnetic"}, "notes_on_the_results": {"notes": ["In the calculated order, spins are opposed in all of the Cu–Cu pairs at 5.15 Å and in all at 5.26 Å. The real crystal's pattern can be another.", "It isn't an altermagnet, since a translation takes one spin's atoms to the other's, which makes the two spins' bands the same at every k-point. None of the orders that were searched is one.", "The remaining notes are on the crystal's structure and ground state.", "The crystal's relaxation began in space group R-3 with 8 atoms in the primitive cell, and didn't keep that symmetry."]}}